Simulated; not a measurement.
{"formula": "Cu2U3O8(CO3)2(OH)2·4H2O", "space_group": "P-1", "property": "Bader charges", "method": {"name": "r²SCAN+U+rVV10 (U = 3 eV on Cu), with Bader's analysis of the density", "program": "our DFT code", "known_error": "In our tests on over 100 crystals, our DFT code's and VASP's mean charges of an element differed by 0.01 e in the median, and by about 0.3 e at most, in perchlorates, where our DFT code's match a calculation with all the electrons."}, "notes": ["Sites are numbered by element in the order of the structure's list, and are given only where an element's atoms differ by 0.05 e or more.", "A Bader charge is not an oxidation state: in a salt it's usually smaller, and in an alloy it also counts how the atoms share the space.", "Our own script averages the atoms' charges, and gives any maximum of the density on a bond between two like atoms of a non-metal or metalloid to those atoms.", "The values leave out spin–orbit coupling.", "The remaining notes are on the crystal's structure and ground state.", "In our tests on ten oxides and oxychlorides of divalent Cu, the gap in r²SCAN with a U missed measured ones by 0.4 eV on average, and was from 1.0 too narrow to 0.4 too wide.", "With spin–orbit coupling a gap in r²SCAN+U+rVV10 is usually too narrow, so it needn't be nearer the real one than the gap without.", "r²SCAN+U+rVV10 can choose the wrong magnetic order, or give one to a crystal that really has none."], "caution": "The crystal's structure or ground state is in some doubt; see the notes after the results.", "values": {"mean_charges_e": {"Cu": 1.32, "U": 3.07, "H": 0.64, "C": 2.41, "O": -1.15}, "charges_of_unlike_sites_e": {"O1": -1.0, "O2": -1.25, "O3": -1.28, "O4": -1.28, "O5": -1.21, "O6": -1.23, "O7": -1.13, "O8": -1.22, "O9": -0.99, "O10": -0.94}, "mean_basin_volumes_Å3": {"Cu": 9.8, "U": 14.2, "H": 1.7, "C": 3.3, "O": 15.3}}, "structure": {"cell": {"a": 6.898, "b": 7.722, "c": 7.715, "alpha": 90.09, "beta": 91.59, "gamma": 94.32}, "sites": [["Cu", "2i", 0.2643, 0.4964, 0.4939], ["U", "1a", 0, 0, 0], ["U", "2i", 0.4834, 0.862, 0.8033], ["H", "2i", 0.1667, 0.6685, 0.2206], ["H", "2i", 0.1826, 0.3207, 0.7741], ["H", "2i", 0.3234, 0.4875, 0.8226], ["H", "2i", 0.3679, 0.5999, 0.1837], ["H", "2i", 0.5258, 0.2426, 0.5403], ["C", "2i", 0.0278, 0.23, 0.3187], ["O", "2i", 0.0045, 0.8054, 0.1373], ["O", "2i", 0.0359, 0.3344, 0.4455], ["O", "2i", 0.1352, 0.8409, 0.7419], ["O", "2i", 0.178, 0.1857, 0.2391], ["O", "2i", 0.2511, 0.5749, 0.2495], ["O", "2i", 0.2865, 0.4022, 0.7311], ["O", "2i", 0.3154, 0.013, 0.991], ["O", "2i", 0.4615, 0.679, 0.5592], ["O", "2i", 0.4452, 0.665, 0.9318], ["O", "2i", 0.5181, 0.0541, 0.6733]], "relaxed_in": "r²SCAN+U+rVV10 (U = 3 eV on Cu)", "starting_structure": "a measured one from the Crystallography Open Database"}, "ground_state": {"method": "r²SCAN+U+rVV10", "program": "our DFT code", "energy_above_hull_meV_per_atom": 0, "magnetic_order": "ferromagnetic", "kind_of_order_is_decided_in_this_method": false}, "notes_on_the_results": {"notes": ["The basins leave out 4% of the cell, where the density is under 0.001 electrons per bohr³.", "The remaining notes are on the crystal's structure and ground state.", "The magnetic order is undecided, since the lowest states are too close to rank with confidence.", "The gap depends on the order: in r²SCAN+U+rVV10 and on the same k-points, another state, with opposed spins and no net moment, has a gap that is 0.05 eV wider."]}, "run_times": {"this_property": ["Our DFT code, r²SCAN+U+rVV10 single point with Bader charges (37 atoms, 120 k-points, spin-polarised): 2.3 min on 16 vCPUs (AMD EPYC)."]}}